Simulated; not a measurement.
{"formula": "Mg14HfSn", "space_group": "Amm2", "property": "electric field gradients and quadrupole couplings", "method": {"name": "r²SCAN", "program": "dft", "known_error": "In our tests on 74 crystals, 83 quadrupole couplings of various elements lay typically 10% from the measured ones, and within 25% four times in five, though small ones can be far off."}, "notes": ["The gradients are for atoms at rest. Vzz is the tensor's principal value of largest size. A coupling is the size of eQVzz/h, for the isotope's tabulated quadrupole moment Q (Stone, IAEA, INDC(NDS)-0833, 2021). A site's number counts its element's sites in the structure's order.", "Spin–orbit coupling is left out, which can move the gradients at and beside Hf and Sn. In our tests it moved some heavy elements' by next to nothing, and Bi's in Bi₂Se₃ by over half."], "caution": "Some of these results are doubtful; see the notes after them.", "values": {"sites": {"Mg1": {"Vzz_1e21_V_per_m2": 0.32, "asymmetry": 0.22, "Vzz_axis": "along c", "isotope": "25Mg", "quadrupole_coupling_size_MHz": 1.52, "highest_NQR_line_MHz": 0.451}, "Mg2": {"Vzz_1e21_V_per_m2": 0.42, "asymmetry": 0.04, "Vzz_axis": "along a", "isotope": "25Mg", "quadrupole_coupling_size_MHz": 2.01, "highest_NQR_line_MHz": 0.603}, "Mg3": {"Vzz_1e21_V_per_m2": 0.25, "asymmetry": 0.51, "Vzz_axis": "towards a neighbouring Sn", "isotope": "25Mg", "quadrupole_coupling_size_MHz": 1.2, "highest_NQR_line_MHz": 0.345}, "Mg4": {"Vzz_1e21_V_per_m2": -0.65, "asymmetry": 0.06, "Vzz_axis": "towards a neighbouring Hf", "isotope": "25Mg", "quadrupole_coupling_size_MHz": 3.11, "highest_NQR_line_MHz": 0.931}, "Mg5": {"Vzz_1e21_V_per_m2": 0.24, "asymmetry": 0.03, "Vzz_axis": "at 43° to its shortest bond (to Mg)", "isotope": "25Mg", "quadrupole_coupling_size_MHz": 1.16, "highest_NQR_line_MHz": 0.347}, "Mg6": {"Vzz_1e21_V_per_m2": -1.64, "asymmetry": 0.34, "Vzz_axis": "towards a neighbouring Hf", "isotope": "25Mg", "quadrupole_coupling_size_MHz": 7.9, "highest_NQR_line_MHz": 2.32}, "Mg7": {"Vzz_1e21_V_per_m2": -0.76, "asymmetry": 0.29, "Vzz_axis": "at 47° to its shortest bond (to Mg)", "isotope": "25Mg", "quadrupole_coupling_size_MHz": 3.67, "highest_NQR_line_MHz": 1.08}, "Hf": {"Vzz_1e21_V_per_m2": -3.24, "asymmetry": 0.16, "isotope": "177Hf", "quadrupole_coupling_size_MHz": 264, "highest_NQR_line_MHz": 56.4}, "Sn": {"Vzz_1e21_V_per_m2": -17.0, "asymmetry": 0.36}}}, "structure": {"cell": {"a": 10.329, "b": 6.205, "c": 11.106}, "sites": [["Mg", "2a", 0, 0, 0], ["Mg", "2a", 0, 0, 0.4998], ["Mg", "4c", 0.251, 0, 0.1628], ["Mg", "4c", 0.2501, 0, 0.6605], ["Mg", "4d", 0, 0.2506, 0.7498], ["Mg", "4e", 0.5, 0.2481, 0.7504], ["Mg", "8f", 0.25, 0.2451, 0.4129], ["Hf", "2b", 0.5, 0, 0.5016], ["Sn", "2b", 0.5, 0, 0.9987]], "relaxed_in": "r²SCAN", "starting_structure": "a calculated one from the Alexandria database"}, "ground_state": {"method": "r²SCAN", "program": "dft", "energy_above_hull_meV_per_atom": 62, "magnetic_order": "none"}, "notes_on_the_results": {"notes": ["At Mg1, a coarser mesh of k-points changes the gradient by 21%.", "At Mg2, a coarser mesh of k-points changes the gradient by 12%.", "At Mg4, a coarser mesh of k-points changes the gradient by 8%.", "At Mg5, a coarser mesh of k-points changes the gradient by 15%.", "At Hf and Sn, a coarser mesh of k-points may change the gradient by up to a quarter, or by 0.04 × 10²¹ V/m² where it is small.", "The remaining notes are on the crystal's structure and ground state.", "Learned potentials relaxed some other structures of this formula and put them higher, and DFT didn't calculate them, so one may still be lower."]}, "run_times": {"this_property": ["r²SCAN single point with electric field gradients, 2 runs (16 atoms): 11 s (256 k-points) and 28 s (600 k-points) on 16 vCPUs (AMD EPYC)."]}}